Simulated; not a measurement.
{"formula": "GdY15O24", "space_group": "C2", "property": "dielectric response", "method": {"name": "r²SCAN finite displacements for the vibrations and the Born charges, by forces and Berry phases, and HSE06 perturbation theory for the electronic permittivity, at 0 K, in its magnetic order", "program": "dft", "known_error": "In our tests of this method on magnetic insulators in which HSE06 gave a value, most of them with a U, the electronic permittivity was typically 5% from the measured one (12 crystals, whose mean errors reached 10%), and the static one typically 7% (15, many measured at room temperature, whose mean errors reached 21%)."}, "notes": ["Perturbation theory here doesn't take r²SCAN with spin, so the electronic permittivity is HSE06's, on the same structure.", "The indices and the reflectance, at normal incidence, hold well below the gap and above the vibrations, and the polarisability is by Clausius and Mossotti's relation. A single permittivity is a mean over directions, and the single index and the reflectance follow from the mean electronic permittivity. The principal indices are listed lowest first, and the birefringence is their spread.", "Tensors have x along a and y in the plane of a and b, and a Born tensor is that of the atom at its site's listed position, with a row for each direction of the field. An element's sites are numbered in the structure's order.", "The listed frequencies are harmonic, at Γ and transverse, with each degenerate set given once. Stability away from Γ wasn't calculated.", "The static permittivity is for a cell that keeps its shape, so it leaves out any part from a piezoelectric strain.", "The remaining notes are on the crystal's structure and ground state.", "The gap in r²SCAN is typically 20 to 30% too narrow, by our tests.", "r²SCAN can choose the wrong magnetic order, or give one to a crystal that really has none."], "caution": "The crystal's structure or ground state is in some doubt; see the notes after the results.", "values": {"static_permittivity": 12.6, "electronic_permittivity": 3.52, "ionic_permittivity": 9.09, "refractive_index": 1.88, "principal_refractive_indices": [1.876, 1.876, 1.877], "birefringence": 0.001, "reflectance_below_the_gap": 0.093, "electronic_polarisability_Å3_per_formula_unit": 65.3, "static_permittivity_tensor": [[12.6, 0, 0], [0, 12.6, 0], [0, 0, 12.7]], "electronic_permittivity_tensor": [[3.52, 0, 0], [0, 3.52, 0], [0, 0, 3.52]], "born_charges_e": [{"site": "Gd", "mean": 3.7, "tensor": [[3.38, 0, 0.2], [0, 3.55, 0], [0.15, 0, 4.16]]}, {"site": "Y1", "mean": 3.62, "tensor": [[4.05, 0, 0.15], [0, 3.48, 0], [0.18, 0, 3.34]]}, {"site": "Y2", "mean": 3.62, "tensor": [[4.06, 0, 0.15], [0, 3.48, 0], [0.18, 0, 3.33]]}, {"site": "Y3", "mean": 3.62, "tensor": [[3.34, 0, 0.18], [0, 3.47, 0], [0.14, 0, 4.05]]}, {"site": "Y4", "mean": 3.62, "tensor": [[3.66, 0.29, -0.2], [0.26, 3.54, -0.25], [-0.2, -0.28, 3.67]]}, {"site": "Y5", "mean": 3.63, "tensor": [[3.67, -0.26, -0.19], [-0.22, 3.54, 0.23], [-0.21, 0.25, 3.67]]}, {"site": "Y6", "mean": 3.77, "tensor": [[4.22, -0.01, 0.02], [0.05, 3.78, -0.62], [0, -0.61, 3.33]]}, {"site": "Y7", "mean": 3.63, "tensor": [[3.5, -0.24, 0.03], [-0.27, 3.84, -0.26], [0.03, -0.24, 3.54]]}, {"site": "Y8", "mean": 3.63, "tensor": [[3.53, 0.27, 0.02], [0.27, 3.86, 0.27], [0.02, 0.24, 3.49]]}, {"site": "Y9", "mean": 3.77, "tensor": [[3.32, -0.64, 0], [-0.63, 3.78, 0], [0.03, -0.05, 4.21]]}, {"site": "O1", "mean": -2.44, "tensor": [[-2.29, -0.03, 0.02], [0, -2.68, -0.24], [0.04, -0.34, -2.35]]}, {"site": "O2", "mean": -2.44, "tensor": [[-2.36, 0.33, 0.04], [0.24, -2.68, -0.01], [0.01, 0.02, -2.27]]}, {"site": "O3", "mean": -2.44, "tensor": [[-2.35, -0.34, 0.04], [-0.24, -2.68, 0.02], [0, -0.02, -2.29]]}, {"site": "O4", "mean": -2.46, "tensor": [[-2.27, 0.03, 0.01], [-0.01, -2.73, 0.31], [0.04, 0.4, -2.39]]}, {"site": "O5", "mean": -2.44, "tensor": [[-2.28, -0.08, -0.14], [-0.14, -2.35, -0.18], [-0.24, -0.17, -2.7]]}, {"site": "O6", "mean": -2.44, "tensor": [[-2.28, 0.09, -0.15], [0.15, -2.35, 0.17], [-0.24, 0.17, -2.69]]}, {"site": "O7", "mean": -2.44, "tensor": [[-2.7, -0.16, -0.24], [-0.17, -2.34, -0.14], [-0.15, -0.09, -2.27]]}, {"site": "O8", "mean": -2.45, "tensor": [[-2.67, 0.17, -0.24], [0.18, -2.35, 0.1], [-0.14, 0.04, -2.33]]}, {"site": "O9", "mean": -2.44, "tensor": [[-2.32, 0.09, 0.15], [0.14, -2.29, -0.22], [0.19, -0.13, -2.7]]}, {"site": "O10", "mean": -2.44, "tensor": [[-2.3, -0.1, 0.15], [-0.14, -2.3, 0.22], [0.19, 0.14, -2.73]]}, {"site": "O11", "mean": -2.44, "tensor": [[-2.71, -0.13, 0.18], [-0.22, -2.29, 0.16], [0.15, 0.11, -2.32]]}, {"site": "O12", "mean": -2.45, "tensor": [[-2.78, 0.09, 0.18], [0.18, -2.29, -0.15], [0.14, -0.11, -2.29]]}], "infrared_active_frequencies_cm-1": [108, 108, 117, 119, 119, 119, 126, 129, 129, 132, 133, 135, 151, 153, 153, 154, 161, 166, 167, 169, 172, 177, 178, 180, 180, 188, 189, 192, 193, 193, 222, 223, 230, 231, 232, 236, 236, 236, 236, 238, 240, 240, 288, 289, 290, 293, 293, 294, 306, 310, 311, 314, 314, 315, 317, 318, 318, 320, 324, 324, 325, 325, 326, 343, 344, 345, 345, 346, 346, 351, 352, 355, 357, 359, 359, 373, 373, 375, 376, 377, 387, 391, 391, 392, 393, 405, 406, 407, 419, 430, 431, 431, 434, 448, 449, 450, 459, 459, 461, 475, 477, 477, 510, 527, 527, 528, 554, 554, 555, 561, 566, 568, 582, 583, 589, 590, 591], "permittivity_that_each_adds": [0.01, 0.0, 0.0, 0.01, 0.0, 0.01, 0.0, 0.0, 0.0, 0.0, 0.0, 0.0, 0.0, 0.0, 0.0, 0.0, 0.01, 0.02, 0.01, 0.01, 0.03, 0.02, 0.03, 0.0, 0.0, 0.01, 0.0, 0.0, 0.0, 0.0, 0.0, 0.01, 0.0, 0.02, 0.01, 0.02, 0.06, 0.01, 0.0, 0.03, 0.0, 0.0, 1.04, 1.21, 1.06, 0.19, 0.02, 0.08, 0.02, 0.02, 0.01, 0.0, 0.31, 0.35, 0.25, 0.01, 0.01, 0.01, 0.24, 0.4, 0.18, 0.42, 0.0, 0.01, 0.0, 0.0, 0.01, 0.0, 0.0, 0.0, 0.0, 0.01, 0.89, 0.9, 0.88, 0.0, 0.0, 0.0, 0.0, 0.0, 0.0, 0.0, 0.0, 0.0, 0.0, 0.02, 0.02, 0.02, 0.0, 0.0, 0.0, 0.0, 0.0, 0.01, 0.01, 0.02, 0.0, 0.0, 0.0, 0.0, 0.0, 0.0, 0.0, 0.0, 0.0, 0.0, 0.04, 0.03, 0.03, 0.0, 0.0, 0.0, 0.0, 0.0, 0.0, 0.0, 0.0], "other_optical_frequencies_cm-1": [], "highest_polar_longitudinal_frequency_cm-1": 630}, "structure": {"cell": {"a": 15.011, "b": 10.625, "c": 10.62, "beta": 134.96}, "sites": [["Gd", "2a", 0, -0.0004, 0], ["Y", "2a", 0, 0.5005, 0], ["Y", "2b", 0, 0.4352, 0.5], ["Y", "2b", 0, 0.9353, 0.5], ["Y", "4c", 0.0329, 0.2183, 0.7827], ["Y", "4c", 0.0325, 0.7172, 0.283], ["Y", "4c", 0.2494, 0.2171, 0.7489], ["Y", "4c", 0.2494, 0.4675, 0.5315], ["Y", "4c", 0.2498, 0.4679, 0.0327], ["Y", "4c", 0.2496, 0.7183, 0.7494], ["O", "4c", 0.1091, 0.0878, 0.7074], ["O", "4c", 0.1093, 0.3479, 0.0111], ["O", "4c", 0.1092, 0.5879, 0.5111], ["O", "4c", 0.1108, 0.8459, 0.2106], ["O", "4c", 0.1194, 0.3164, 0.4789], ["O", "4c", 0.1202, 0.6197, 0.9797], ["O", "4c", 0.12, 0.8165, 0.7607], ["O", "4c", 0.1213, 0.1201, 0.264], ["O", "4c", 0.1521, 0.3586, 0.7819], ["O", "4c", 0.1514, 0.5764, 0.2813], ["O", "4c", 0.1515, 0.8585, 0.5218], ["O", "4c", 0.1532, 0.0789, 0.0223]], "relaxed_in": "r²SCAN", "starting_structure": "a guess, made by putting other elements into another crystal's structure, and relaxing or resizing it with learned potentials"}, "ground_state": {"method": "r²SCAN", "program": "dft", "energy_above_hull_meV_per_atom": 0, "magnetic_order": "ferromagnetic", "kind_of_order_is_decided_in_this_method": false}, "notes_on_the_results": {"notes": ["Of the 9.09 that the ions add to the mean permittivity, 1.21 comes from the vibration at 289 cm⁻¹ (kinetic energy 80% O and 20% Y), 1.06 from that at 290 cm⁻¹ (78% O and 22% Y) and 1.04 from that at 288 cm⁻¹ (68% O and 29% Y). The polar vibrations' mean frequency, weighted by what each adds and taken over inverse squares, is 311 cm⁻¹.", "The lowest optical vibration's kinetic energy is 48% Gd and 45% Y, and the highest one's 96% O.", "For comparison, the crystal was relaxed again and calculated wholly in PBEsol. Its volume there is 1.9% smaller. That gives a mean electronic permittivity of 4.11 and a static one of 13.5, with the lowest vibration at 106 cm⁻¹. That relaxation, and any run in PBEsol with phonons or Berry phases, count in this record's times, but not in its values.", "The remaining notes are on the crystal's structure and ground state.", "The magnetic order is undecided, since the lowest states are too close to rank with confidence. The spins lie 9.2 Å or more apart and hardly couple, so they would be paramagnetic at all but the lowest temperatures."]}, "run_times": {"this_property": ["r²SCAN finite-difference Γ-point phonons with their ground state (40 atoms, 24 k-points, spin-polarised): 86 min on 16 vCPUs (AMD EPYC).", "r²SCAN single point with Berry-phase polarisation, 121 runs (40 atoms, 3×3×3 k-mesh, spin-polarised): 3.2 to 8.6 min each on 16 vCPUs (AMD EPYC), summing to 10 h.", "HSE06 single point (40 atoms, 4 k-points, spin-polarised): 2.5 min on 16 vCPUs (AMD EPYC).", "HSE06 DFPT permittivity and Born charges with their ground state (40 atoms, 4 k-points, spin-polarised): 24 min on 32 vCPUs (Intel Xeon).", "PBEsol single point, 2 runs (40 atoms, spin-polarised): 35 s (24 k-points) and 59 s (4×4×4 k-mesh) on 16 vCPUs (AMD EPYC).", "PBEsol relaxation (40 atoms, 24 k-points, spin-polarised, 6 steps): 45 s on 16 vCPUs (AMD EPYC).", "PBEsol single point with band energies, 2 runs (40 atoms, 4×4×4 k-mesh, spin-polarised): 73 s (bands at 15 k-points) and 2.4 min (bands at 70 k-points) on 16 vCPUs (AMD EPYC).", "PBEsol DFPT Γ-point phonons, permittivity and Born charges with their ground state (40 atoms, 24 k-points, 64-point k-mesh for the field's response in a reduced basis, spin-polarised): 2.1 h on 16 vCPUs (AMD EPYC).", "Together these used 232 vCPU-hours."]}}